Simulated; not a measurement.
{"formula": "Ag3Zn", "space_group": "C2/m", "property": "relaxed structure and formation energy", "method": {"name": "r²SCAN", "program": "dft", "known_error": "On alloys and other crystals with few anions or none in our tests, it missed measured formation enthalpies by 0.05 eV per atom and volumes by 1.5% on average. Its competing phases and elements may have used any of our builds. Put on one zero, their energies agreed within 0.13 meV per atom in nine of ten, but about one magnetic run in fifty ended in another state."}, "notes": ["A learned potential took the relaxation's first steps, and DFT finished it. No distortion of lower symmetry was looked for, except any that an order of spins or orbitals brings, so the crystal may be unstable against one.", "The hull is built from a list of measured and predicted phases of these elements, in the same method. Most of those were relaxed by a learned potential and then loosely by DFT, which in a few left the potential's cell as it was.", "In our tests the cohesive energies of 22 transition metals missed by 0.4 eV per atom on average, and a compound carries its elements' errors in proportion.", "The states at the Fermi level are averaged over about 0.1 eV.", "A label such as Ag1 counts that element's sites, in the structure's order.", "The formation energy is relative to fcc Ag and hcp Zn."], "caution": "Some of these results are doubtful; see the notes after them.", "structure": {"cell": {"a": 9.529, "b": 2.901, "c": 4.899, "beta": 102.99}, "sites": [["Ag", "2a", 0, 0, 0], ["Ag", "4i", 0.2409, 0, 0.7428], ["Zn", "2d", 0, 0.5, 0.5]], "relaxed_in": "r²SCAN", "before_relaxation": {"source": "a calculated one from the Alexandria database", "space_group": "C2/m", "cell": {"a": 9.608, "b": 2.909, "c": 5.01, "beta": 102.39}, "sites": [["Ag", "2a", 0, 0, 0], ["Ag", "4i", 0.2421, 0, 0.7432], ["Zn", "2d", 0, 0.5, 0.5]]}}, "values": {"formation_energy_eV_per_atom": -0.013, "energy_above_hull_meV_per_atom": 15, "cohesive_energy_eV_per_atom": 2.53, "band_gap_eV": 0.0, "states_at_fermi_level_per_eV_per_atom": 0.26, "unenhanced_sommerfeld_coefficient_mJ_per_K2_per_mol_of_atoms": 0.61, "density_g_per_cm3": 9.79, "volume_Å3_per_atom": 16.5, "magnetic_order": "none", "dimensions_of_bonding": 3, "is_polar": false, "nearest_neighbours_Å": {"Ag–Zn": 2.75}, "neighbours": {"Ag1": "4 Zn at 2.85 Å and 8 Ag (2 at 2.86 and 6 at 2.90 Å) [cuboctahedron]", "Ag2": "3 Zn (2 at 2.75 and 1 at 2.97 Å) and 9 Ag at 2.82 to 2.90 Å [cuboctahedron]", "Zn": "10 Ag (4 at 2.75, 4 at 2.85 and 2 at 2.97 Å) and 2 Zn at 2.90 Å [cuboctahedron]"}, "lowest_mixture_of_other_formulas": [{"formula": "Ag2Zn", "space_group": "P-62m", "share_of_atoms": 0.75, "formation_energy_eV_per_atom": -0.038, "structure_is_from": "Alexandria"}, {"formula": "Ag", "share_of_atoms": 0.25}], "energy_above_that_mixture_meV_per_atom": 15}, "notes_on_the_results": {"notes": ["Another structure of this formula, one from the Materials Project in space group Pm-3m, lies 1 meV per atom below the crystal, which counts as a tie, and has nearly the same volume.", "No lower state came from starting with parallel spins."]}, "run_times": {"relaxation_and_ground_state": ["The learned potential PET-MAD, first guess at the structure, which DFT may not use (4 atoms): 10 s on 4 vCPUs (AMD EPYC).", "r²SCAN single point, 4 runs (4 atoms): from 6 s (560 k-points, light settings) to 9 s (560 k-points, spin-polarised, light settings) on 4 vCPUs (AMD EPYC), summing to 31 s.", "r²SCAN relaxation, 2 runs (4 atoms, 6 steps): 8 s (648 k-points) and 27 s (3,430 k-points) on 16 vCPUs (AMD EPYC).", "r²SCAN single point with band energies (4 atoms, 756 k-points, bands at 928 k-points): 7 s on 16 vCPUs (AMD EPYC).", "Together these used 14 vCPU-minutes."]}}